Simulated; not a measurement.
{"material": "amorphous SiO₂/largely crystalline HfO₂ with an oxide layer of 50% C and 50% Ta", "family": "dipole layers between amorphous silica and largely crystalline hafnia", "design": {"dopant": "Ta", "codopant": "C", "share": 50}, "added_cations_1e14_per_cm2": {"C": 3.63, "Ta": 3.63}, "method": "Learned potentials made this structure. NEP89 quenched the two films, and PET-MAD relaxed them, and then, with every mass set to 25 u, melted the middle of the stack at 5000 K, held it at 3200 K for 4.5 ps, cooled it to 1400 K in 9 ps and then to 100 K, and relaxed it. r²SCAN at 500 eV (PAW, Γ point, dipole correction) then relaxed it for up to 12 steps, towards 0.12 eV/Å. Atoms tagged 0 stayed where the potentials put them, and those tagged 2 moved as one body. The undoped stacks' and crystalline oxides' values were calculated beforehand in the DFT code, with the same PAW files. A threshold shift is the vacuum step of a blank, which is the same stack with a layer of HfO₂, less this stack's. In trials with C alone, no chain of bonds joined the silica to the hafnia in 12 of 16 cells. The shift of such a cell is that of two separate faces with the oxide between them, and not of a bonded gate stack. About half of the carbon was free CO₂.", "check_against_measurements": "This method missed its check: for six elements, differences between mean shifts were 0.32 V off, where 0.25 was allowed and predicting no change gives 0.44. That supports a large change's direction, and not its size. The other quantities are unchecked.", "limits": "There is no silicon channel, gate metal or fixed charge, and the layer was put at the interface by hand. The potentials have no explicit long-range electrostatics. PET-MAD's energies favour large dipoles more than r²SCAN's do, so it probably exaggerates differences between layers. The slab's free faces can set its gap. The melt's height is fixed by an assumed volume for each oxide, which the added thickness mostly repeats.", "note": "This is one small glass. Its step scatters from glass to glass by 0.6 to 1.2 V, depending on the layer, so only the mean of many is a prediction. A state's shares are as the DFT code divides it among the atoms, and another division would give other shares.", "zero_of_the_shifts": "The blank only adds HfO₂ to HfO₂, which should shift nothing, yet its vacuum step lies 0.26 ± 0.05 V from that of the stack with no layer, for an unknown cause. So the zero of these shifts is unsure by about that much, and those from the blank were mostly more negative than the measured ones.", "threshold_shift_of_all_cells_V": {"mean": -0.28, "standard_error": 0.088, "cells": 122, "mean_from_the_stack_with_no_layer": -0.017}, "r2SCAN": {"vacuum_step_hafnia_less_silica_eV": -1.775, "slab_gap_eV": 4.178, "highest_filled_state_shares": {"Si": 0.0, "O": 0.96, "Hf": 0.04, "Ta": 0.0, "C": 0.0}, "lowest_empty_state_shares": {"Si": 0.0, "O": 0.38, "Hf": 0.17, "Ta": 0.44, "C": 0.0}, "threshold_shift_V": -0.157, "largest_force_left_eV_per_angstrom": 0.211, "dopants": {"C": {"effective_coordination_number": 2.24, "oxygen_bond_angstrom": 1.19, "share_of_its_oxygens_on_Si": 0.0, "share_of_its_oxygens_on_Hf": 0.22}, "Ta": {"effective_coordination_number": 4.89, "oxygen_bond_angstrom": 1.929, "share_of_its_oxygens_on_Si": 0.15, "share_of_its_oxygens_on_Hf": 0.85}}, "Si_O_Si_bridges": 45, "oxygens_on_one_Si": 6, "O_O_bonds": 0}, "structure_from_the_learned_potentials": {"cell_angstrom": [10.5, 10.5, 30.0], "elements": "Si O O O O Si Si O O O Si O Si O O Si Si O Si Si O O O O O O O Si O O Si O O O O O O O Si O Si Si O O Si O Si O O O O Si O O O O Si O O O Si O O Si O O Si O O Si Si Si O Hf Hf O O O O O O O O Hf O Hf O O O O O Hf O Hf O Hf O O O O O Hf Hf O O Hf Hf O O O O O Hf Hf O O O O Hf Hf O O O O Hf Hf O O O O Hf Hf O O Hf Hf O Hf Hf O O O Hf O O Ta C O O O O Ta C O O O Ta O O Ta C O O C O O O O O O", "tags": "00000101101101110010101010110010110000110110010101101101111000011010010022122212111111222121212112212111221211122211112212211211122222211221221111111111111111111111111111", "positions_angstrom": [[2.89, 8.423, 5.752], [7.888, 6.806, 6.1], [8.286, 2.009, 7.079], [9.665, 8.575, 5.604], [4.387, 8.602, 5.177], [5.399, 8.42, 18.51], [6.776, 9.222, 8.634], [4.106, 3.125, 9.882], [8.013, 6.048, 10.483], [8.072, 8.752, 7.77], [10.225, 8.868, 11.16], [0.041, 5.232, 10.362], [1.938, 3.24, 6.819], [7.435, 10.141, 9.831], [7.395, 3.851, 11.854], [9.415, 6.194, 9.742], [1.843, 8.073, 8.293], [3.144, 2.26, 6.34], [7.332, 5.511, 11.822], [1.388, 6.0, 6.294], [6.476, 2.054, 10.322], [4.971, 0.527, 5.587], [1.086, 8.555, 12.04], [1.742, 9.541, 5.395], [7.688, 0.958, 12.164], [8.966, 5.626, 8.289], [9.984, 7.72, 10.002], [7.758, 2.354, 11.276], [0.643, 9.047, 7.752], [0.4, 2.81, 6.515], [0.045, 1.36, 10.143], [2.182, 4.626, 6.056], [2.219, 6.322, 11.536], [5.118, 9.927, 17.974], [7.006, 9.18, 5.342], [5.868, 2.868, 6.031], [1.496, 6.551, 7.826], [10.315, 5.756, 5.996], [2.409, 7.875, 11.319], [5.961, 8.108, 9.629], [8.16, 8.385, 6.176], [7.558, 9.967, 11.492], [8.822, 9.023, 11.959], [10.125, 0.452, 6.124], [8.85, 5.644, 6.665], [1.626, 1.73, 10.291], [0.329, 9.528, 6.214], [2.231, 8.333, 9.788], [4.987, 1.571, 8.091], [9.329, 2.317, 10.741], [0.31, 5.209, 12.996], [9.874, 1.693, 7.096], [10.436, 10.352, 10.622], [6.285, 9.118, 12.001], [2.157, 7.042, 5.317], [5.922, 6.38, 11.77], [5.539, 7.898, 11.21], [2.047, 3.929, 11.212], [8.227, 5.97, 13.071], [5.635, 9.435, 7.507], [4.702, 1.822, 6.498], [6.578, 3.609, 8.393], [3.113, 8.473, 7.369], [1.099, 5.166, 11.598], [2.745, 10.093, 15.664], [1.97, 3.516, 8.404], [2.465, 3.082, 9.912], [10.328, 1.296, 8.581], [8.047, 4.34, 6.201], [5.506, 2.643, 9.2], [7.188, 3.207, 6.923], [5.518, 9.542, 5.894], [3.53, 2.062, 22.996], [0.03, 0.592, 24.389], [3.648, 4.712, 20.639], [7.026, 2.062, 23.0], [5.275, 4.55, 24.765], [5.281, 6.991, 24.816], [1.656, 0.572, 21.05], [5.282, 9.799, 24.762], [5.411, 3.473, 21.171], [1.793, 9.263, 18.968], [8.753, 8.616, 21.151], [3.361, 9.686, 20.714], [1.945, 3.874, 16.644], [2.081, 7.195, 19.199], [0.027, 4.59, 22.808], [0.024, 7.313, 23.003], [0.035, 9.841, 22.804], [9.89, 3.833, 15.105], [1.783, 9.796, 24.759], [8.758, 2.11, 19.46], [3.527, 4.591, 22.81], [0.11, 4.856, 20.646], [0.028, 2.065, 23.002], [7.136, 10.003, 20.738], [3.347, 5.621, 18.665], [3.528, 7.311, 23.006], [8.776, 4.55, 24.764], [9.721, 9.056, 18.82], [7.032, 7.309, 22.997], [0.014, 3.056, 16.796], [1.046, 10.42, 17.422], [5.301, 9.271, 21.244], [1.782, 1.738, 24.812], [3.531, 0.592, 24.387], [4.927, 1.311, 18.47], [8.774, 6.994, 24.823], [8.433, 5.944, 20.647], [2.545, 1.146, 17.933], [4.02, 8.106, 19.388], [3.534, 9.836, 22.805], [7.028, 5.843, 24.392], [8.776, 3.18, 23.291], [0.109, 0.998, 19.006], [1.965, 5.865, 20.79], [6.876, 2.836, 14.72], [1.708, 8.454, 21.189], [7.027, 0.594, 24.391], [8.778, 8.43, 23.288], [6.823, 1.19, 19.448], [1.776, 4.546, 24.764], [8.782, 9.802, 24.756], [1.835, 3.439, 21.192], [6.66, 5.654, 17.053], [1.778, 8.427, 23.288], [5.337, 5.985, 20.787], [3.911, 0.998, 20.145], [8.912, 0.599, 20.859], [5.276, 1.743, 24.818], [5.277, 3.182, 23.29], [5.281, 8.428, 23.289], [1.772, 6.988, 24.818], [7.029, 9.839, 22.807], [0.023, 5.842, 24.394], [1.928, 2.003, 19.695], [4.722, 2.587, 16.997], [1.779, 3.18, 23.288], [3.525, 5.841, 24.395], [3.081, 0.375, 13.51], [8.776, 1.742, 24.818], [7.029, 4.587, 22.809], [0.082, 9.889, 20.578], [4.852, 5.095, 16.292], [8.258, 6.683, 17.852], [3.632, 4.144, 17.317], [6.863, 1.83, 15.29], [3.141, 6.755, 14.45], [6.88, 8.504, 19.334], [1.407, 6.944, 17.173], [0.055, 6.778, 15.414], [8.805, 7.492, 19.364], [4.14, 7.342, 14.511], [5.114, 7.964, 14.567], [3.968, 8.181, 11.624], [7.935, 5.55, 15.566], [6.774, 4.841, 20.687], [5.656, 7.322, 17.402], [6.685, 4.538, 18.825], [9.465, 5.501, 14.443], [2.906, 10.495, 14.58], [3.592, 3.26, 19.166], [8.719, 3.456, 20.969], [0.667, 7.508, 16.31], [8.728, 2.787, 17.63], [0.056, 6.584, 19.482], [0.504, 8.757, 16.238], [0.348, 3.55, 19.11], [6.843, 0.824, 15.868], [0.273, 1.261, 16.202]]}, "structure_after_r2SCAN": {"cell_angstrom": [10.5, 10.5, 30.0], "elements": "Si O O O O Si Si O O O Si O Si O O Si Si O Si Si O O O O O O O Si O O Si O O O O O O O Si O Si Si O O Si O Si O O O O Si O O O O Si O O O Si O O Si O O Si O O Si Si Si O Hf Hf O O O O O O O O Hf O Hf O O O O O Hf O Hf O Hf O O O O O Hf Hf O O Hf Hf O O O O O Hf Hf O O O O Hf Hf O O O O Hf Hf O O O O Hf Hf O O Hf Hf O Hf Hf O O O Hf O O Ta C O O O O Ta C O O O Ta O O Ta C O O C O O O O O O", "tags": "00000101101101110010101010110010110000110110010101101101111000011010010022122212111111222121212112212111221211122211112212211211122222211221221111111111111111111111111111", "positions_angstrom": [[2.89, 8.423, 5.752], [7.888, 6.806, 6.1], [8.286, 2.009, 7.079], [9.665, 8.575, 5.604], [4.387, 8.602, 5.177], [5.508, 7.837, 18.578], [6.776, 9.222, 8.634], [4.125, 3.113, 9.871], [8.117, 5.999, 10.57], [8.072, 8.752, 7.77], [10.241, 8.869, 11.147], [0.125, 5.234, 10.317], [1.938, 3.24, 6.819], [7.428, 10.14, 9.831], [7.422, 3.811, 11.909], [9.46, 6.179, 9.738], [1.843, 8.073, 8.293], [3.144, 2.26, 6.34], [7.388, 5.479, 11.889], [1.388, 6.0, 6.294], [6.493, 2.054, 10.323], [4.971, 0.527, 5.587], [1.11, 8.593, 12.023], [1.742, 9.541, 5.395], [7.7, 0.927, 12.157], [8.966, 5.626, 8.289], [10.006, 7.714, 9.993], [7.771, 2.328, 11.288], [0.643, 9.047, 7.752], [0.4, 2.81, 6.515], [0.052, 1.361, 10.14], [2.182, 4.626, 6.056], [2.16, 6.323, 11.723], [5.199, 9.362, 18.129], [7.006, 9.18, 5.342], [5.868, 2.868, 6.031], [1.496, 6.551, 7.826], [10.315, 5.756, 5.996], [2.416, 7.84, 11.348], [5.985, 8.088, 9.636], [8.16, 8.385, 6.176], [7.563, 9.942, 11.484], [8.832, 9.004, 11.937], [10.125, 0.452, 6.124], [8.85, 5.644, 6.665], [1.63, 1.738, 10.297], [0.329, 9.528, 6.214], [2.255, 8.228, 9.796], [4.987, 1.571, 8.091], [9.341, 2.311, 10.755], [0.273, 4.954, 12.958], [9.874, 1.693, 7.096], [10.444, 10.349, 10.602], [6.29, 9.097, 12.011], [2.157, 7.042, 5.317], [5.988, 6.359, 11.78], [5.567, 7.863, 11.217], [2.13, 3.943, 11.19], [8.253, 5.871, 13.189], [5.635, 9.435, 7.507], [4.702, 1.822, 6.498], [6.578, 3.609, 8.393], [3.113, 8.473, 7.369], [1.115, 5.107, 11.599], [2.925, 9.759, 15.496], [1.97, 3.516, 8.404], [2.489, 3.071, 9.896], [10.328, 1.296, 8.581], [8.047, 4.34, 6.201], [5.523, 2.635, 9.198], [7.188, 3.207, 6.923], [5.518, 9.542, 5.894], [3.67, 1.468, 22.994], [0.169, -0.002, 24.387], [3.767, 4.139, 20.65], [7.165, 1.468, 22.999], [5.414, 3.956, 24.764], [5.42, 6.397, 24.815], [1.785, -0.012, 21.049], [5.421, 9.205, 24.76], [5.543, 2.873, 21.168], [1.942, 8.699, 18.949], [8.899, 8.033, 21.15], [3.508, 9.126, 20.698], [2.029, 3.302, 16.673], [2.184, 6.63, 19.23], [0.166, 3.996, 22.807], [0.164, 6.719, 23.002], [0.175, 9.247, 22.803], [10.006, 3.391, 15.015], [1.922, 9.202, 24.758], [8.961, 1.535, 19.446], [3.667, 3.997, 22.809], [0.233, 4.263, 20.662], [0.167, 1.471, 23.001], [7.282, 9.439, 20.735], [3.45, 5.041, 18.686], [3.668, 6.717, 23.004], [8.915, 3.956, 24.763], [9.862, 8.426, 18.815], [7.172, 6.715, 22.996], [0.082, 2.552, 16.694], [1.25, 9.899, 17.389], [5.445, 8.723, 21.231], [1.922, 1.144, 24.811], [3.67, -0.002, 24.386], [5.076, 0.785, 18.519], [8.914, 6.4, 24.822], [8.532, 5.358, 20.651], [2.74, 0.574, 17.942], [4.14, 7.476, 19.451], [3.674, 9.242, 22.804], [7.168, 5.249, 24.391], [8.916, 2.586, 23.289], [0.276, 0.379, 18.981], [2.086, 5.28, 20.815], [7.09, 2.124, 14.908], [1.843, 7.868, 21.172], [7.166, 0.0, 24.39], [8.917, 7.836, 23.287], [6.98, 0.629, 19.472], [1.915, 3.952, 24.763], [8.922, 9.208, 24.755], [1.969, 2.85, 21.189], [6.722, 5.102, 17.065], [1.917, 7.833, 23.287], [5.461, 5.393, 20.825], [4.035, 0.455, 20.182], [9.077, 0.018, 20.835], [5.415, 1.149, 24.817], [5.417, 2.588, 23.289], [5.42, 7.834, 23.288], [1.911, 6.394, 24.817], [7.168, 9.245, 22.806], [0.163, 5.248, 24.392], [2.059, 1.419, 19.703], [4.85, 2.05, 17.02], [1.918, 2.586, 23.287], [3.665, 5.247, 24.394], [3.159, 0.527, 13.564], [8.916, 1.148, 24.816], [7.169, 3.993, 22.808], [0.226, 9.287, 20.56], [4.901, 4.565, 16.296], [8.348, 6.088, 17.851], [3.724, 3.583, 17.33], [7.015, 1.194, 15.591], [3.154, 6.608, 14.676], [7.011, 7.906, 19.363], [1.48, 6.367, 17.223], [0.032, 6.276, 15.549], [8.917, 6.89, 19.364], [4.268, 6.937, 14.629], [5.373, 7.29, 14.568], [3.989, 8.111, 11.635], [7.945, 4.933, 15.546], [6.89, 4.243, 20.692], [5.747, 6.786, 17.42], [6.758, 3.975, 18.818], [9.488, 5.092, 14.453], [3.031, 10.407, 14.526], [3.73, 2.683, 19.179], [8.846, 2.868, 20.974], [0.792, 6.976, 16.353], [8.853, 2.197, 17.602], [0.168, 5.968, 19.507], [0.79, 8.225, 16.196], [0.414, 2.925, 19.147], [6.933, 0.246, 16.265], [0.452, 0.753, 16.189]]}, "run_times": ["melt and quench of 2 cells with the learned potential PET-MAD, 64 runs (170 atoms): 2,721 to 7,234 s each on 4 vCPUs (AMD EPYC, Intel Xeon).", "r²SCAN relaxation, 125 runs (170 atoms): 143 to 1,451 s each on 16 vCPUs (AMD EPYC, Intel Xeon).", "HSE06 single point, 4 runs (170 atoms): 526 to 774 s each on 16 vCPUs (AMD EPYC, Intel Xeon)."]}